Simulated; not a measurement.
{"formula": "LiPm2FeO6", "space_group": "R-3", "property": "electric field gradients and quadrupole couplings", "method": {"name": "r²SCAN+U (U = 2.5 eV on Fe)", "program": "our DFT code", "known_error": "In our tests on 74 crystals, none a known magnet or with a U, 83 quadrupole couplings lay typically 10% from the measured ones, but small ones can be far off, and in four salts with nearly degenerate d orbitals Fe's Mössbauer splittings were mostly 1.6 to 3 times too large."}, "notes": ["The gradients are for atoms at rest. Vzz is the tensor's principal value of largest size. A coupling is the size of eQVzz/h, for the isotope's tabulated quadrupole moment Q (Stone, IAEA, INDC(NDS)-0833, 2021).", "The gradients are those of the magnetic state, whose order, uneven filling of the orbitals or slight distortion can give a site a gradient or an asymmetry that the structure's symmetry forbids. Where it makes a site's atoms differ, the largest is given. An NQR line leaves out the hyperfine field of that order, which would split it.", "Any hyperfine field from the 4f moments of Pm is left out.", "The remaining notes are on the crystal's structure and ground state.", "Pm is calculated as trivalent, with its 4f electrons held in the core, so their moment and levels are left out. Its PAW file is pslibrary's, regenerated with an added f projector that was set by agreement with VASP.", "In our tests on oxides, the gap in r²SCAN with a U missed measured ones by 0.5 eV on average, and was about as often too wide as too narrow.", "r²SCAN+U can choose the wrong magnetic order, or give one to a crystal that really has none."], "structure": {"cell": {"a": 5.421, "c": 12.729}, "sites": [["Li", "3a", 0, 0, 0], ["Pm", "6c", 0, 0, 0.2501], ["Fe", "3b", 0, 0, 0.5], ["O", "18f", 0.0188, 0.443, 0.2486]], "relaxed_in": "r²SCAN+U (U = 2.5 eV on Fe)", "starting_structure": "a guess, made by putting other elements into another crystal's structure, and relaxing or resizing it with learned potentials"}, "values": {"sites": {"Li": {"Vzz_1e21_V_per_m2": 0.067, "asymmetry": 0.0, "Vzz_axis": "along c", "isotope": "7Li", "quadrupole_coupling_size_MHz": 0.064, "highest_NQR_line_MHz": 0.032}, "Pm": {"Vzz_1e21_V_per_m2": null}, "Fe": {"Vzz_1e21_V_per_m2": 0.51, "asymmetry": 0.13}, "O": {"Vzz_1e21_V_per_m2": 8.01, "asymmetry": 0.25, "isotope": "17O", "quadrupole_coupling_size_MHz": 4.96, "highest_NQR_line_MHz": 1.47}}}, "ground_state": {"method": "r²SCAN+U", "program": "our DFT code", "energy_above_hull_meV_per_atom": 0, "magnetic_order_without_4f_moments": "antiferromagnetic"}, "notes_on_the_results": {"notes": ["In 10²¹ V/m², Vzz comes out as +9.44 (asymmetry 0.00) at Pm. That isn't given as a value, since the 4f electrons are frozen as a round shell, which leaves out their own gradient."]}, "run_times": {"this_property": ["Our DFT code, r²SCAN+U single point with electric field gradients (20 atoms, 216 k-points, spin-polarised): 17 s on 16 vCPUs (AMD EPYC)."]}}